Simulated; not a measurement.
{"formula": "ZnTe", "space_group": "F-43m", "property": "the elastic constants, and the bulk, shear and Young's moduli", "method": {"name": "small strains, starting from the crystal as relaxed in revPBE+D3", "program": "our DFT code", "run_in": "revPBE+D3", "as_run": ["Our DFT code strained the relaxed crystal, in revPBE+D3."], "in_general": "The cell is strained slightly along each independent direction, its atoms are relaxed, and the elastic constants are read from the stresses, in the ground state's own method and magnetic order. The moduli are Hill's means for a dense polycrystal at 0 K. They say how a perfect crystal gives at first, and nothing of when it yields or breaks. Our DFT code, VASP or ABINIT gives the forces and stresses, and our own scripts fit the constants to them. Outside our DFT code they also relax the atoms, and they correct VASP's stress for its cutoff."}, "notes": ["Our DFT code strained the relaxed crystal, in revPBE+D3."], "structure": {"cell": {"a": 6.054}, "sites": [["Zn", "4a", 0, 0, 0], ["Te", "4c", 0.25, 0.25, 0.25]], "relaxed_in": "revPBE+D3", "starting_structure": "a measured one from the Crystallography Open Database"}, "values": {"bulk_modulus_in_GPa": 51, "shear_modulus_in_GPa": 22, "Young's_modulus_in_GPa": 59}, "notes_on_the_results": {"notes": ["Elastic constants in GPa (atoms relaxed under strains of about 1%): C₁₁ = 69.1, C₁₂ = 41.4, C₄₄ = 31.0.", "A polycrystal, by Hill's mean: bulk modulus 50.6 GPa, shear modulus 22.4 GPa, Young's modulus 58.6 GPa, Poisson's ratio 0.31."]}, "run_times": {"this_calculation": ["Our DFT code, revPBE+D3 relaxation in a fixed cell for the elastic constants, 2 runs (2 atoms, 7×7×7 k-mesh, 3 steps): 5 s each on 4 vCPUs (Intel Xeon)."]}}